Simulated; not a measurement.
{"fragment": "Rh(CH2CCH2)(CO)2", "formula": "RhC5H4O2", "face": "MnP-type RhSi(011)", "about": "Part of a network of reactions for the thermal atomic layer deposition of RhSi on itself. The slab was cut from the crystal at rev-vdW-DF2's lattice (a = 5.570, b = 3.107, c = 6.393 Å), and is 7.0 Å thick, with its lowest 50% of atoms held and Si outermost. In rev-vdW-DF2 it had the lowest surface energy of 38 endings of 9 low-index faces that aren't polar, each in its smallest cell, at chemical potentials midway between those of the film's equilibria with its two neighbouring solids. In rev-vdW-DF2's tests of this slab with Cl, CO and an adatom, a finer k-mesh than the energies' moved an energy of adsorption by up to 0.02 eV (1.2%), and more held layers by 0.05 eV (3.8%), where the percentages are of those energies' mean size. The film is taken to be this form of the crystal, though it may grow in another, or be amorphous.", "method": "Plane-wave PAW DFT. rev-vdW-DF2 made the structures and vibrations, from starts that learned potentials proposed, and r²SCAN+rVV10, optB88-vdW and RPBE are single points on those structures. optB88-vdW is close kin to rev-vdW-DF2, so their agreement shows little, and RPBE has no dispersion, so it binds large fragments too weakly. A star marks what is adsorbed. Each fragment is alone in its cell on a clean face, where a film that grows is crowded and rough. Energies are electronic, with no zero-point energy unless they say so. The slab is Rh48Si48, with its lowest 48 atoms held, in a cell of 1.58 nm² by 25 Å, with a dipole correction. Its k-mesh is 2×2 shifted for structures and 2×2 shifted for energies, which are extrapolated from a Gaussian smearing of 0.2 eV. Each energy had a search for lower electronic states. rev-vdW-DF2's also tested for a magnet, and the other methods have spin only where it found one. Free molecules and solids were relaxed in rev-vdW-DF2 too, in cells and meshes of their own, and each method has one cutoff for them and the slab. Atoms count as bonded within 1.22 times the sum of their covalent radii plus 0.1 Å, and hollows of different stacking aren't told apart. Wavenumbers are with the slab held still, so by the reduced mass the stretch of a bond to one of its atoms is too low, by up to about half where that atom is much the lighter.", "search": "The learned potential PET-MAD relaxed 112 starts, which were made by docking it at random sites. It then tried 96 changes to the lowest. Another learned potential relaxed 144 more starts. DFT relaxed 4 of the proposed structures.", "known_errors": ["Against 9 binding energies of H, O and small molecules on Ru, Rh and Ir, derived from measurements, the mean absolute error was 0.33 eV (29% of the mean size) in rev-vdW-DF2, 0.49 (43%) in r²SCAN+rVV10, 0.33 (29%) in optB88-vdW and 0.29 (25%) in RPBE. In rev-vdW-DF2, all of them were too strong. RPBE's error is mostly that of NH₃ and two alkanes, which it binds too weakly or not at all. In rev-vdW-DF2, 7 differences between them of over 0.2 eV (0.61 on average) were 25% off, and 100% had the right sign. So rev-vdW-DF2 missed our pass mark (0.2 eV and 25%, with differences under 50% off and 85% right in sign). Trends between faces are barely tested. No measured case had a halogen, a precursor or a large ligand, or was on Mo or a compound.", "In all 26 whole reactions that were checked against tabulated enthalpies (of metal halides, carbonyls and RuO₄), all four methods put the way from the gaseous precursor to the film too far uphill, by a mean 1.6 to 1.9 eV a molecule (47% to 57% of the mean size). Their spread doesn't show this error, and how it's shared among the steps is unknown.", "A random 75 early fragments were searched again, about three times as hard and from another seed. In rev-vdW-DF2 that found a state over 0.1 eV lower (3% of a mean formation energy) in 6 of them, by at most 0.8 eV. The larger ones among them had had about 50 to 65 starts on PET-MAD, where later ones have 112."], "first_starts_that_became_something_else_on_PET-MAD": {"Rh(CH2CCH2)(CO)* + CO*": 5}, "formation_energy_eV": {"reaction": "Rh(solid) + 5 CH4(g) + 2 H2O(g) → Rh(CH2CCH2)(CO)2* + 10 H2(g)", "rev-vdW-DF2": 5.02, "r²SCAN+rVV10": 5.65, "optB88-vdW": 4.93, "RPBE": 6.76, "range": "1.83 eV, 33% of their mean size (0.72 eV without RPBE)", "signs": "agree"}, "in_rev-vdW-DF2": {"bonded": "Rh to 4 Rh and 2 Si; C to 1 Si (×2); C to 1 Rh (×2)", "bonds_to_the_slab_Å": {"Rh1–Si(s)": [2.43, 2.61], "Rh1–Rh(s)": [2.76, 2.82, 2.88, 3.09], "C2–Si(s)": [1.96], "C5–Rh(s)": [2.14], "C6–Si(s)": [1.91], "C11–Rh(s)": [2.1]}, "own_bonds_Å": {"Rh1–C5": 2.19, "C2–C5": 1.5, "C5–C6": 1.54, "Rh1–C9": 1.88, "C9–O10": 1.15, "Rh1–C11": 2.01, "C11–O12": 1.18}, "bader_charge_e": -1.54, "bader_charges_e": {"Rh1": 0.16, "C2": -0.57, "C5": -0.2, "C6": -0.62, "C9": 0.96, "O10": -1.11, "C11": 0.82, "O12": -1.12}, "work_function_eV": {"clean": 4.84, "with_it": 4.99}, "d_band_centre_of_the_bonded_atoms_when_clean_eV": -2.07, "largest_move_of_a_slab_atom_Å": 0.28, "poses_and_their_eV_above_it_on_the_structures_mesh": [["Rh to 4 Rh and 2 Si; C to 1 Si (×2); C to 1 Rh (×2)", 0.0], ["Rh to 4 Rh and 2 Si; C to 1 Si (×2); C to 1 Rh (×2)", 0.04], ["Rh to 4 Rh and 2 Si; C to 1 Rh and 1 Si; C to 1 Si; C to 1 Rh", 0.27]], "structure_Å": "Rh1 0.00 0.00 1.12; C2 -0.01 -3.23 1.89; H3 -1.10 -3.11 1.84; H4 0.29 -3.63 2.87; C5 0.76 -2.03 1.42; C6 2.19 -1.98 1.96; H7 2.47 -2.92 2.47; H8 2.38 -1.14 2.65; C9 -0.83 0.04 2.80; O10 -1.33 0.03 3.84; C11 1.67 1.06 1.49; O12 2.18 1.67 2.36; Si(s) -0.03 0.13 -1.49; Rh(s) 0.13 2.46 -0.74; Rh(s) 0.70 -2.03 -0.71; Rh(s) -2.01 -1.08 -0.63; Rh(s) 2.19 0.51 -0.47; Si(s) -1.82 1.26 0.12; Si(s) 0.39 -4.28 0.28; Si(s) 2.97 -1.74 0.24"}, "run_times": ["a search for a fragment's poses with the learned potential PET-MAD (108 atoms): 1,095 s on 16 vCPUs (Intel Xeon).", "relaxations with a learned potential, and not DFT (108 atoms): 33 s on one shared H100.", "rev-vdW-DF2 relaxation of a slab, 5 runs (96 to 108 atoms): 34 to 369 s each on 16 vCPUs (AMD EPYC, Intel Xeon).", "rev-vdW-DF2 single point on a slab, with a search for lower electronic states, 3 runs (96 to 108 atoms): 30 to 281 s each on 16 vCPUs (AMD EPYC).", "r²SCAN+rVV10 single point on a slab, with a search for lower electronic states, 2 runs (96 to 108 atoms): 138 to 581 s each on 16 vCPUs (AMD EPYC, Intel Xeon).", "optB88-vdW single point on a slab, with a search for lower electronic states, 2 runs (96 to 108 atoms): 26 to 67 s each on 16 vCPUs (AMD EPYC, Intel Xeon).", "RPBE single point on a slab, with a search for lower electronic states, 2 runs (96 to 108 atoms): 19 to 45 s each on 16 vCPUs (AMD EPYC, Intel Xeon).", "rev-vdW-DF2 force constants of an adsorbate by finite differences in the DFT code, 2 runs (108 atoms): 839 to 1,545 s each on 16 vCPUs (AMD EPYC, Intel Xeon)."]}